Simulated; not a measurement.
{"formula": "Ra2CeAg5S6", "space_group": "C2/m", "property": "refractive index and optical absorption", "method": {"name": "r²SCAN by independent particles, moved to HSE06's gap, without excitons, local fields, phonons or spin–orbit coupling", "program": "dft", "known_error": "We have no test on magnets, and in our tests on 54 other crystals with direct gaps over 1.2 eV, it missed the refractive index measured below the gap by 3% on average."}, "notes": ["Spin–orbit coupling, which is left out, splits a partly filled f shell, and may change the gap and this spectrum markedly.", "The onsets share the error of HSE06's gap. We have no test on such magnets, and in our tests on 44 magnetic insulators of 3d metals HSE06 missed the measured gap by 0.7 eV on average.", "The remaining notes are on the crystal's structure and ground state.", "Nearly all the compounds of Ra from which the hull is built are copies of like elements' compounds, so a missing competing phase is likelier than usual.", "r²SCAN leaves the 4f electron of trivalent Ce at the Fermi level, which can make an insulator a metal. A partly filled 4f shell has several states in r²SCAN, and a calculation can end in one that is up to 0.1 eV per atom above the lowest.", "r²SCAN can choose the wrong magnetic order, or give one to a crystal that really has none."], "caution": "Some of these results are doubtful; see the notes after them.", "structure": {"cell": {"a": 14.181, "b": 4.32, "c": 11.234, "beta": 93.86}, "sites": [["Ag", "2a", 0, 0, 0], ["Ag", "4i", 0.0227, 0, 0.2532], ["Ag", "4i", 0.3621, 0, 0.0375], ["Ra", "4i", 0.2496, 0, 0.7125], ["Ce", "2d", 0, 0.5, 0.5], ["S", "4i", 0.1285, 0, 0.4496], ["S", "4i", 0.1582, 0, 0.0917], ["S", "4i", 0.4208, 0, 0.2582]], "relaxed_in": "r²SCAN", "starting_structure": "a guess, made by putting other elements into another crystal's structure, with its cell estimated from like compounds, by learned potentials and a fit to DFT's volumes"}, "values": {"refractive_index_at_long_wavelengths": 2.36, "electronic_permittivity": 5.55, "refractive_index_at_589_nm": 2.46, "refractive_index_at_589_nm_by_polarisation": {"at 32° from a": 2.43, "along b": 2.45, "at 36° from c": 2.51}, "birefringence_at_long_wavelengths": 0.074, "birefringence_at_589_nm": 0.079, "abbe_number": null, "onset_of_direct_absorption_at_1_per_μm_eV": 3.31, "onset_above_band_gap_eV": 0.95, "onset_of_direct_absorption_at_10_per_μm_eV": 3.97, "direct_absorption_at_589_nm_per_μm": 0, "efficiency_of_an_ideal_solar_cell_0.5_μm_thick_by_direct_absorption_percent": 3.1}, "ground_state": {"method": "r²SCAN", "program": "dft", "energy_above_hull_meV_per_atom": 0, "magnetic_order": "antiferromagnetic", "kind_of_order_is_decided_in_this_method": false}, "notes_on_the_results": {"notes": ["Every transition is moved up by 1.44 eV, which makes the least direct gap 2.37 eV, as in HSE06. That is also its band gap.", "The transition across r²SCAN's least direct gap is forbidden or nearly so: its Kane energy 2|p|²/m is under 0.01 eV. The first transition at that point whose mean Kane energy is 1 eV or more lies 0.89 eV higher.", "Direct absorption that is under 1 per μm, but can still matter in a thick piece, begins at the least direct gap of 2.37 eV.", "Some polarisation reaches 1 per μm at 3.26 eV, and at 3.58 eV all of them do, a spread of 0.32 eV. The first polarisation lies along b and the last at 27° from a, 89° apart.", "Up to 9 eV, the mean ε₂, smoothed by 0.1 eV, has peaks of 8.8 at 5.9 eV and 7.2 at 8.2 eV.", "The mean index rises by 0.0852 from 656 to 486 nm, for an Abbe number of 17.2, which doesn't count, since the crystal absorbs at or near those wavelengths.", "Sunlight (AM1.5G) offers 8.0 mA/cm² above the band gap of 2.37 eV, of which a film 500 nm thick on a mirror, with no reflection at its front, absorbs 1.7. With only the radiative loss of a perfect absorber with that gap, a film's efficiency would be 3.1%. That is as uncertain as the absorption near the edge.", "The shift exceeds the gap that it corrects, so the strength of the absorption near the edge is uncertain. Where that absorption is strong, the index is uncertain too, even at long wavelengths. In a magnet one shift for all transitions is crude, and those within an ion's own shell, which colour many such crystals, are missing. r²SCAN misplaces the f levels of Ce, so the transitions from or to them are unreliable.", "The remaining notes are on the crystal's structure and ground state.", "The magnetic order is undecided, since the lowest states are too close to rank with confidence.", "Beside the open 4f shell of trivalent Ce, the gap in r²SCAN usually opens at the 4f levels, and one of this size was typically a third of HSE06's in our tests."]}, "run_times": {"this_property": ["HSE06 single point with band energies (28 atoms, 8 k-points, bands at 3 k-points, spin-polarised): 17 min on 32 vCPUs (Intel Xeon).", "r²SCAN single point with independent-particle optics, 2 runs (28 atoms, 72 k-points, spin-polarised): 7.8 min (1 k-point for the optics, 86 empty bands) and 2.9 h (169 empty bands, k·p interpolation between the k-points) on 16 vCPUs (Intel Xeon).", "Together these used 58 vCPU-hours."]}}